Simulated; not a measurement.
{"formula": "Sc2ZrNi4Ge4", "space_group": "Immm", "property": "relaxed structure and formation energy", "method": {"name": "r²SCAN", "program": "dft", "known_error": "On alloys and other crystals with few anions or none in our tests, it missed measured formation enthalpies by 0.05 eV per atom and volumes by 1.5% on average. Its competing phases and elements may have used any of our builds. Put on one zero, their energies agreed within 0.13 meV per atom in nine of ten, but about one magnetic run in fifty ended in another state."}, "notes": ["A learned potential took the relaxation's first steps, and DFT finished it. No distortion of lower symmetry was looked for, except any that an order of spins or orbitals brings, so the crystal may be unstable against one.", "The hull is built from a list of measured and predicted phases of these elements, in the same method. Most of those were relaxed by a learned potential and then loosely by DFT, which in a few left the potential's cell as it was.", "In our tests the cohesive energies of 22 transition metals missed by 0.4 eV per atom on average, and a compound carries its elements' errors in proportion.", "The states at the Fermi level are averaged over about 0.1 eV.", "A label such as Ge1 counts that element's sites, in the structure's order.", "Our list of phases has no other structure of this formula, so none was compared."], "structure": {"cell": {"a": 3.885, "b": 6.557, "c": 12.858}, "sites": [["Sc", "4i", 0, 0, 0.3727], ["Zr", "2b", 0, 0.5, 0.5], ["Ni", "8l", 0, 0.1968, 0.1782], ["Ge", "4g", 0, 0.3011, 0], ["Ge", "4j", 0.5, 0, 0.218]], "relaxed_in": "r²SCAN", "before_relaxation": {"source": "a calculated one from the Open Quantum Materials Database", "space_group": "Immm", "cell": {"a": 3.904, "b": 6.6, "c": 12.967}, "sites": [["Sc", "4i", 0, 0, 0.3723], ["Zr", "2b", 0, 0.5, 0.5], ["Ni", "8l", 0, 0.1978, 0.1774], ["Ge", "4g", 0, 0.3022, 0], ["Ge", "4j", 0.5, 0, 0.2172]]}}, "values": {"formation_energy_eV_per_atom": -0.761, "energy_above_hull_meV_per_atom": 2, "cohesive_energy_eV_per_atom": 5.11, "band_gap_eV": 0.0, "states_at_fermi_level_per_eV_per_atom": 0.57, "unenhanced_sommerfeld_coefficient_mJ_per_K2_per_mol_of_atoms": 1.33, "density_g_per_cm3": 7.16, "volume_Å3_per_atom": 14.89, "magnetic_order": "none", "dimensions_of_bonding": 3, "is_polar": false, "nearest_neighbours_Å": {"Ni–Ge": 2.39, "Zr–Ge": 2.77, "Sc–Ge": 2.78}, "neighbours": {"Sc": "6 Ge (2 at 2.78 and 4 at 2.86 Å), 6 Ni (2 at 2.81 and 4 at 2.86 Å), 1 Sc at 3.27 Å and 2 Zr at 3.66 Å [2 more Ge at 3.48 Å]", "Zr": "6 Ge (4 at 2.77 and 2 at 2.80 Å), 8 Ni at 3.27 Å and 4 Sc at 3.66 Å", "Ni": "4 Ge at 2.39 Å, 3 Ni (1 at 2.58 and 2 at 2.77 Å), 3 Sc (1 at 2.81 and 2 at 2.86 Å) and 2 Zr at 3.27 Å", "Ge1": "2 Ni at 2.39 Å, 1 Ge at 2.61 Å, 2 Zr at 2.77 Å and 4 Sc at 2.86 Å", "Ge2": "6 Ni at 2.39 Å, 2 Sc at 2.78 Å and 1 Zr at 2.80 Å"}, "shortest_distances_of_other_pairs_Å": {"Zr–Zr": 3.89}, "lowest_mixture_of_other_formulas": [{"formula": "Sc3Ni4Ge4", "space_group": "Immm", "share_of_atoms": 0.5, "formation_energy_eV_per_atom": -0.764, "structure_is_from": "the Materials Project"}, {"formula": "ScZr2Ni4Ge4", "space_group": "Immm", "share_of_atoms": 0.5, "formation_energy_eV_per_atom": -0.761, "structure_is_from": "OQMD"}], "energy_above_that_mixture_meV_per_atom": 2}, "notes_on_the_results": {"notes": ["The formation energy is relative to hcp Sc (ferromagnetic in r²SCAN, unlike the real metal; the moments lower that metal by about 40 meV per Sc atom), ω-Zr (lower in r²SCAN than its usual form), ferromagnetic fcc Ni and diamond Ge.", "The relaxed crystal is itself among the listed phases, one from OQMD.", "No lower state came from starting with parallel or opposed spins."]}, "run_times": {"relaxation_and_ground_state": ["The learned potential PET-OMat, first guess at the structure, which DFT may not use (11 atoms): 9 s on 4 vCPUs (AMD EPYC).", "r²SCAN single point, 8 runs (11 atoms): from 14 s to 32 s (both of those: 192 k-points, spin-polarised, light settings) on 4 vCPUs (AMD EPYC), summing to 3.0 min.", "r²SCAN single point, 3 runs (spin-polarised, light settings): from 11 s (11 atoms, 192 k-points) to 21 s (22 atoms, 96 k-points) on 16 vCPUs (AMD EPYC), summing to 49 s.", "r²SCAN relaxation (11 atoms, 240 k-points, 5 steps): 12 s on 16 vCPUs (AMD EPYC).", "r²SCAN single point with band energies (11 atoms, 300 k-points, bands at 210 k-points): 13 s on 16 vCPUs (AMD EPYC).", "Together these used 32 vCPU-minutes."]}}